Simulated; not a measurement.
{"formula": "Na6Po2O", "space_group": "P-3m1", "property": "Bader charges", "method": {"name": "r²SCAN, with Bader's analysis of the density", "program": "our DFT code", "known_error": "In our tests on over 100 crystals, our DFT code's and VASP's mean charges of an element differed by 0.01 e in the median, and by about 0.3 e at most, in perchlorates, where our DFT code's match a calculation with all the electrons."}, "notes": ["A Bader charge is not an oxidation state: in a salt it's usually smaller, and in an alloy it also counts how the atoms share the space.", "Our own script averages the atoms' charges, and gives any maximum of the density on a bond between two like atoms of a non-metal or metalloid to those atoms.", "The values leave out spin–orbit coupling.", "The remaining notes are on the crystal's structure and ground state.", "Nearly all the compounds of Po from which the hull is built are copies of like elements' compounds, so a missing competing phase is likelier than usual.", "Without spin–orbit coupling, the gap in r²SCAN of a compound of Pb, Bi or Po can be far wider than the real one, as it is in PbTe and Bi₂Te₃.", "With spin–orbit coupling a gap in r²SCAN is usually too narrow, so it needn't be nearer the real one than the gap without."], "values": {"mean_charges_e": {"Na": 0.82, "Po": -1.64, "O": -1.65}, "mean_basin_volumes_Å3": {"Na": 10.8, "Po": 66.0, "O": 25.3}}, "structure": {"cell": {"a": 6.908, "c": 5.37}, "sites": [["Na", "6i", 0.164, 0.836, 0.2152], ["Po", "2d", "1/3", "2/3", 0.7185], ["O", "1a", 0, 0, 0]], "relaxed_in": "r²SCAN", "starting_structure": "a guess, made by putting other elements into another crystal's structure, with its cell estimated from like compounds, by learned potentials and a fit to DFT's volumes"}, "ground_state": {"method": "r²SCAN", "program": "our DFT code", "energy_above_hull_meV_per_atom": 13, "magnetic_order": "none"}, "run_times": {"this_property": ["Our DFT code, r²SCAN single point with Bader charges (9 atoms, 243 k-points): 19 s on 4 vCPUs (Intel Xeon)."]}}